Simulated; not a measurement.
{"formula": "Ba4B11O20F", "space_group": "Cmc2_1", "property": "the band gap in LAK, TASK, mTASK or HLE17, semilocal stand-ins for a hybrid", "method": {"name": "a meta-GGA made for gaps, starting from the crystal as relaxed in r²SCAN", "program": "VASP 6.6.1", "settings": {"functional": "mTASK"}, "run_in": "mTASK", "in_general": "Each meta-GGA is self-consistent on the ground state's structure and magnetic order, without spin–orbit coupling. Against measured gaps, our mean signed errors for s–p semiconductors and for insulators over 4.5 eV were: TASK +0.1 and −0.5 eV, mTASK +0.4 and +0.5, LAK −0.2 and −2.4, HLE17 −0.3 and −1.7, and r²SCAN −0.6 and −2.5. All were low for oxides with empty d shells, and TASK averaged −0.7 in oxides and fluorides. VASP gives the levels, and our own scripts find the band edges. Any check in GPAW calls Libxc through a wrapper of our own for LAK and HLE17, and makes some of its PAW files afresh."}, "values": {"band_gap_in_mTASK_in_eV": 8.3, "excess_of_the_least_direct_gap_over_the_band_gap_in_mTASK_in_eV": 0}, "structure": {"cell": {"a": 18.841, "b": 10.727, "c": 8.648}, "sites": [["Ba", "4a", 0, 0.0845, 0], ["Ba", "4a", 0, 0.3283, 0.3689], ["Ba", "8b", 0.1728, 0.2519, 0.7037], ["B", "4a", 0, 0.3279, 0.7795], ["B", "8b", 0.0652, 0.4167, 0.0112], ["B", "8b", 0.148, 0.2536, 0.1033], ["B", "8b", 0.1627, 0.0993, 0.3143], ["B", "8b", 0.1798, 0.032, 0.0493], ["B", "8b", 0.19, 0.4671, 0.0295], ["O", "4a", 0, 0.2421, 0.6663], ["O", "4a", 0, 0.4761, 0.0544], ["O", "8b", 0.063, 0.369, 0.8481], ["O", "8b", 0.08, 0.3129, 0.1144], ["O", "8b", 0.1224, 0.4878, 0.5188], ["O", "8b", 0.1425, 0.1435, 0.0029], ["O", "8b", 0.1535, 0.0794, 0.4688], ["O", "8b", 0.1652, 0.0014, 0.214], ["O", "8b", 0.1713, 0.2185, 0.262], ["O", "8b", 0.203, 0.3409, 0.0395], ["O", "8b", 0.2434, 0.4471, 0.5291], ["F", "4a", 0, 0.0888, 0.2957]], "relaxed_in": "r²SCAN", "starting_structure": "a measured one from the Crystallography Open Database"}, "notes_on_the_results": {"notes": ["Band gap in mTASK, by VASP, on the structure that r²SCAN gave: 8.30 eV, direct, at Γ.", "Band gap in r²SCAN itself, by our DFT code in the ground state: 5.59 eV, direct, at Γ."]}, "run_times": {"this_calculation": ["VASP, mTASK ground state and band-edge search (72 atoms, 16 k-points): 2.5 h on 16 vCPUs (Intel Xeon)."]}}